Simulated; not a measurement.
{"formula": "K2Ce2PuS6", "space_group": "C2/m", "property": "band gap", "method": {"name": "HSE06, without phonons or spin–orbit coupling", "program": "dft", "known_error": "We have no test on such magnets, and in our tests on four magnetic dioxides of actinides HSE06 missed the measured gap by 0.3 eV on average."}, "notes": ["HSE06 with spin–orbit coupling isn't set up here for magnets.", "Spin–orbit coupling, which is left out, splits a partly filled f shell, and may change this gap markedly.", "Coordinates of k are in the reciprocal axes of the conventional cell.", "The remaining notes are on the crystal's structure and ground state.", "r²SCAN leaves the 4f electron of trivalent Ce at the Fermi level, which can make an insulator a metal. A partly filled 4f shell has several states in r²SCAN, and a calculation can end in one that is up to 0.1 eV per atom above the lowest.", "A partly filled 5f shell has several states in r²SCAN, and a calculation can end in one that is up to 0.1 eV per atom above the lowest, with another gap and another ranking of the magnetic orders.", "r²SCAN+rVV10 can give a metal moments that are too large, or that the real one lacks, and can choose the wrong order."], "caution": "The crystal's structure or ground state is in some doubt; see the notes after the results.", "structure": {"cell": {"a": 7.136, "b": 12.398, "c": 7.68, "beta": 108.06}, "sites": [["K", "4g", 0, 0.1668, 0], ["Ce", "4h", 0, 0.3344, 0.5], ["Pu", "2c", 0, 0, 0.5], ["S", "4i", 0.2621, 0, 0.2997], ["S", "8j", 0.2304, 0.1682, 0.6996]], "relaxed_in": "r²SCAN+rVV10", "starting_structure": "a calculated one from the Alexandria database"}, "values": {"band_gap_eV": 0.86, "gap_type": "direct", "valence_top_at": "zone-boundary point k = (0, 0, 0.5)", "conduction_bottom_at": "zone-boundary point k = (0, 0, 0.5)", "least_direct_gap_eV": 0.86, "band_gap_with_spin_orbit_eV": null}, "ground_state": {"method": "r²SCAN+rVV10", "program": "dft", "energy_above_hull_meV_per_atom": 29, "band_gap_eV": 0.0, "band_gap_with_spin_orbit_eV": 0.0, "magnetic_order": "ferromagnetic", "kind_of_order_is_decided_in_this_method": false}, "notes_on_the_results": {"notes": ["Both edges belong to the majority spin.", "The valence bands are as high at Γ, to within 0.01 eV.", "The conduction bands are as low at the zone-boundary point k = (0, 1, 0), to within 0.01 eV.", "The structure was relaxed as a metal's, since r²SCAN+rVV10 leaves it no gap.", "The remaining notes are on the crystal's structure and ground state.", "The ground state's moments on plutonium are the spins alone, without the orbital moments that spin–orbit coupling brings. The real moments on plutonium, and their order, may be quite different, or they may vanish.", "The magnetic order is undecided, since the lowest states are too close to rank with confidence.", "The ground state's Fermi level lies less than 0.1 eV below a gap of about 0.6 eV, with 1 hole between them for every 11 atoms. r²SCAN puts the filled 5f levels of plutonium too high and the empty ones too low, which can close a gap, and then makes its magnetic order unreliable.", "Spin–orbit coupling takes the ground state's density of states at the Fermi level from 1.12 to 1.40 per eV per atom. So large a change may come from a sharp peak, and is then unreliable."]}, "run_times": {"this_property": ["HSE06 single point with band energies, 2 runs (11 atoms, 48 k-points, bands at 5 k-points, spin-polarised): 26 to 34 min each on 16 vCPUs (Intel Xeon).", "HSE06 single point with band energies (11 atoms, 48 k-points, bands at 5 k-points, spin-polarised): 61 min on 32 vCPUs (Intel Xeon).", "PBEsol+U single point, 2 runs (11 atoms, 8 k-points, spin-polarised): 24 s to 2.6 min each on 4 vCPUs (Intel Xeon).", "PBEsol+U search for the lowest filling of the orbitals (11 atoms, 8 k-points, spin-polarised, light settings): 4.0 min on 4 vCPUs (Intel Xeon).", "Together these used 49 vCPU-hours."]}}